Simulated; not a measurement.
{"formula": "Pd4BiAs", "space_group": "C2/c", "property": "electric field gradients and quadrupole couplings", "method": {"name": "r²SCAN", "program": "dft", "known_error": "In our tests on 74 crystals, 83 quadrupole couplings of various elements lay typically 10% from the measured ones, and within 25% four times in five, though small ones can be far off."}, "notes": ["The gradients are for atoms at rest. Vzz is the tensor's principal value of largest size. A coupling is the size of eQVzz/h, for the isotope's tabulated quadrupole moment Q (Stone, IAEA, INDC(NDS)-0833, 2021, and for Bi arXiv:2503.19488). A site's number counts its element's sites in the structure's order. The gradients are calculated with harder PAW data than usual, which can change the gradients at elements other than Bi by about a tenth.", "Spin–orbit coupling is left out, which can move the gradients at and beside Bi. In our tests it moved some heavy elements' by next to nothing, and Bi's in Bi₂Se₃ by over half."], "caution": "Some of these results are doubtful; see the notes after them.", "values": {"sites": {"Pd1": {"Vzz_1e21_V_per_m2": null}, "Pd2": {"Vzz_1e21_V_per_m2": null}, "Bi": {"Vzz_1e21_V_per_m2": 22.7, "asymmetry": 0.95, "Vzz_axis": "along b", "isotope": "209Bi", "quadrupole_coupling_size_MHz": 231, "highest_NQR_line_MHz": 35.6}, "As": {"Vzz_1e21_V_per_m2": -9.9, "asymmetry": 0.24, "isotope": "75As", "quadrupole_coupling_size_MHz": 74.4, "highest_NQR_line_MHz": 37.6}}}, "structure": {"cell": {"a": 16.472, "b": 5.751, "c": 4.613, "beta": 104.87}, "sites": [["Pd", "8f", 0.0993, 0.1446, 0.8422], ["Pd", "8f", 0.1733, 0.3624, 0.4101], ["Bi", "4e", 0, 0.2662, 0.25], ["As", "4c", 0.25, 0.25, 0]], "relaxed_in": "r²SCAN", "starting_structure": "a calculated one from the Alexandria database"}, "ground_state": {"method": "r²SCAN", "program": "dft", "energy_above_hull_meV_per_atom": 66, "magnetic_order": "none"}, "notes_on_the_results": {"notes": ["In 10²¹ V/m², Vzz comes out as +4.71 (asymmetry 0.19) at Pd1 and +4.3 (asymmetry 0.17) at Pd2. That isn't given as a value, since it's what is left of large parts that cancel, on which our codes have disagreed.", "By Löwdin's projections, Bi's p orbital along the axis of Vzz holds 0.98 electrons, and the two across it 1.08 each on average. These counts move charge from anions to cations, so they compare only between sites with like neighbours, and to about 0.03 electron. In our tests an imbalance of under 0.2 electron followed the gradient poorly.", "At As, a coarser mesh of k-points may change the gradient by up to a quarter, or by 0.04 × 10²¹ V/m² where it is small.", "Where the asymmetry is near 1, Vzz's sign and axis say little."]}, "run_times": {"this_property": ["r²SCAN single point with electric field gradients, 2 runs (12 atoms, 800 eV cutoff): 56 s (450 k-points) and 2.0 min (960 k-points) on 16 vCPUs (Intel Xeon).", "r²SCAN single point (12 atoms, 450 k-points): 46 s on 16 vCPUs (Intel Xeon).", "Together these used 59 vCPU-minutes."]}}